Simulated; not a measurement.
{"material": "amorphous Hf₀.₉Si₀.₁O₂ on Ge₇Sn", "family": "amorphous insulators on silicon, germanium and other cubic channels", "design": {"channel": "Ge7Sn", "host": "Hf", "guest": "Si", "share": 0.1, "nitrogen": 0}, "what": "one periodic stack of amorphous Hf₀.₉Si₀.₁O₂ and Ge₇Sn(001), with two interfaces", "formula": "Hf39Sn12Ge76O102Si4", "method": "A stack is periodic, with two abrupt interfaces on Ge₇Sn(001), and has no native oxide, interlayer, hydrogen or fixed charge. The insulator has just enough extra anions to take the electrons of the faces' cut bonds. The channel is an unstrained, ordered cell of eight atoms, and not a random alloy. The insulator was melted and quenched between the faces by the learned potential PET-MAD, with every mass set to 25 u, under restraints that keep the channel whole, its back bonds free of anions, the anions apart and the film unpolarised. Then r²SCAN relaxed it for up to about eight steps at one k-point, with the channel's inner planes held, and lined up the two sides by the potentials at their atoms. The insulator's edges are medians over 6 cells of the glass alone, which PET-MAD quenched and r²SCAN relaxed. They are from PBE0 with 1/ε∞ of exact exchange, in one snapshot of PET-MAD's zero-point and 300 K vibrations. The channel's edges are HSE06's at r²SCAN's lattice, with the valence edge raised as spin–orbit coupling raises r²SCAN's. The code is our DFT code, but for the channel's lattice and spin–orbit shift and the glass's ε∞, which are VASP's.", "check_against_measurements": {"summary": "This method failed its check, against internal photoemission from one group on 12 channels and photoemission from seven groups on silicon. Between channels, a change in the insulator's conduction edge over the channel's valence edge was 0.68 eV off (root mean square), where 0.5 was allowed and predicting no change gives 0.70. A change of insulator was 0.69 eV off for electrons, against 0.64, and 0.87 for holes, against 0.92. Without silica, both were about twice as far off as predicting no change. Against internal photoemission, the conduction edges of insulators other than silica lay 0.5 eV too low on silicon, on average, and 0.5 eV too high on germanium. Barriers for holes were 0.7 eV too high on average, and Al₂O₃'s and HfO₂'s on silicon 0.9 to 2.3 eV too high. Nine of the alloy channels weren't compared, SiGe among them. The channel's gap, which the barrier for electrons subtracts, is unchecked, as are the density, the permittivity and the bonds.", "properties": {}}, "caveats": ["The potential feels no long-range field, and it sets where the ions near the interface end up, and so the interface's dipole. Melting eight pairs again in r²SCAN moved their mean barriers by up to 0.7 eV, and the standard errors leave that out.", "A stack has a gap if r²SCAN gives it over 0.3 eV at its one k-point. The others are averaged in, and the mean is unsound if they are the majority.", "By our own rule, a cell is partly crystallised if its cations' strongest Bragg peak is over half a perfect crystal's. Glassy ones have 0.15 to 0.4 of it, and some lie between.", "The hybrid's gaps of these glasses can miss those of real films by about 2 eV either way. Silica's is 9.9 eV against a measured 8.9 (Afanas'ev and Stesmans, 2000)."], "caution": "Some of these results are doubtful; see the notes after them.", "this_stack": {"electron_barrier_ev": 3.899, "hole_barrier_ev": 2.563, "r2scan_gap_at_one_k_point_ev": 0.491}, "mean_of_all_stacks": {"electron_barrier_ev": 3.35, "hole_barrier_ev": 3.111, "percent_with_a_gap": 70.0}, "partly_crystallised": false, "strongest_bragg_peak_of_the_cations": 0.338, "mean_atom_of_the_channel_faces": {"bonds_to_insulator_anions": 2.0, "bonds_to_insulator_cations": 0.0, "bonds_along_the_face": 0.0, "share_with_under_four_bonds": 0.0}, "largest_force_left_ev_angstrom": 0.081, "quench_ps": 13.8, "structure_from_learned_potential": {"lattice_angstrom": [[11.592, 0.0, 0.0], [0.0, 11.592, 0.0], [0.0, 0.0, 32.122]], "sites_fractional": [["Ge", 0.0091, 0.9967, 0.4481], ["Ge", 0.2069, 0.1972, 0.4582], ["Ge", 0.9952, 0.4758, 0.4439], ["Ge", 0.2646, 0.7836, 0.4591], ["Ge", 0.4962, 0.9629, 0.4549], ["Ge", 0.7689, 0.2773, 0.4547], ["Ge", 0.5537, 0.5131, 0.4631], ["Ge", 0.7398, 0.7447, 0.4716], ["Ge", 0.1283, 0.3497, 0.4068], ["Sn", 0.3832, 0.1236, 0.4128], ["Ge", 0.1354, 0.8767, 0.4053], ["Sn", 0.3769, 0.613, 0.4196], ["Ge", 0.6339, 0.3836, 0.4077], ["Sn", 0.8716, 0.1266, 0.4061], ["Ge", 0.6335, 0.8568, 0.4108], ["Sn", 0.874, 0.6435, 0.4116], ["Ge", 0.0011, 0.25, 0.3586], ["Ge", 0.2544, 0.0027, 0.3612], ["Ge", 0.008, 0.7574, 0.3616], ["Ge", 0.2482, 0.4921, 0.3656], ["Ge", 0.5061, 0.2581, 0.3638], ["Ge", 0.741, 0.9909, 0.3628], ["Ge", 0.4996, 0.7419, 0.3651], ["Ge", 0.7533, 0.5053, 0.3618], ["Ge", 0.125, 0.125, 0.3173], ["Ge", 0.375, 0.375, 0.3173], ["Ge", 0.125, 0.625, 0.3173], ["Ge", 0.375, 0.875, 0.3173], ["Ge", 0.625, 0.125, 0.3173], ["Ge", 0.875, 0.375, 0.3173], ["Ge", 0.625, 0.625, 0.3173], ["Ge", 0.875, 0.875, 0.3173], ["Ge", 0.0041, 0.9959, 0.2736], ["Ge", 0.2459, 0.2541, 0.2736], ["Ge", 0.0041, 0.4959, 0.2736], ["Ge", 0.2459, 0.7541, 0.2736], ["Ge", 0.5041, 0.9959, 0.2736], ["Ge", 0.7459, 0.2541, 0.2736], ["Ge", 0.5041, 0.4959, 0.2736], ["Ge", 0.7459, 0.7541, 0.2736], ["Ge", 0.125, 0.375, 0.227], ["Sn", 0.375, 0.125, 0.227], ["Ge", 0.125, 0.875, 0.227], ["Sn", 0.375, 0.625, 0.227], ["Ge", 0.625, 0.375, 0.227], ["Sn", 0.875, 0.125, 0.227], ["Ge", 0.625, 0.875, 0.227], ["Sn", 0.875, 0.625, 0.227], ["Ge", 0.0041, 0.2541, 0.1804], ["Ge", 0.2459, 0.9959, 0.1804], ["Ge", 0.0041, 0.7541, 0.1804], ["Ge", 0.2459, 0.4959, 0.1804], ["Ge", 0.5041, 0.2541, 0.1804], ["Ge", 0.7459, 0.9959, 0.1804], ["Ge", 0.5041, 0.7541, 0.1804], ["Ge", 0.7459, 0.4959, 0.1804], ["Ge", 0.125, 0.125, 0.1368], ["Ge", 0.375, 0.375, 0.1368], ["Ge", 0.125, 0.625, 0.1368], ["Ge", 0.375, 0.875, 0.1368], ["Ge", 0.625, 0.125, 0.1368], ["Ge", 0.875, 0.375, 0.1368], ["Ge", 0.625, 0.625, 0.1368], ["Ge", 0.875, 0.875, 0.1368], ["Ge", 0.0075, 0.9923, 0.0959], ["Ge", 0.2504, 0.2528, 0.0888], ["Ge", 0.0028, 0.494, 0.093], ["Ge", 0.2547, 0.7499, 0.0903], ["Ge", 0.4987, 0.9962, 0.0904], ["Ge", 0.7521, 0.2495, 0.0979], ["Ge", 0.4924, 0.5044, 0.0934], ["Ge", 0.7471, 0.7558, 0.0931], ["Ge", 0.1194, 0.3754, 0.0441], ["Sn", 0.3764, 0.1218, 0.0375], ["Ge", 0.1322, 0.8825, 0.0497], ["Sn", 0.372, 0.6199, 0.0361], ["Ge", 0.6227, 0.3704, 0.0604], ["Sn", 0.8788, 0.121, 0.0517], ["Ge", 0.6191, 0.8662, 0.0457], ["Sn", 0.8783, 0.628, 0.0467], ["Ge", 0.0238, 0.2222, 0.0012], ["Ge", 0.22, 0.0052, 0.9933], ["Ge", 0.0152, 0.7614, 0.005], ["Ge", 0.1914, 0.5287, 0.9949], ["Ge", 0.5347, 0.2587, 0.005], ["Ge", 0.7169, 0.0263, 0.0071], ["Ge", 0.549, 0.7135, 0.9944], ["Ge", 0.7346, 0.4849, 0.0129], ["Hf", 0.6248, 0.4441, 0.93], ["O", 0.6923, 0.5833, 0.9007], ["O", 0.6473, 0.2847, 0.7852], ["O", 0.5692, 0.7824, 0.9474], ["O", 0.5785, 0.4234, 0.5071], ["Si", 0.2019, 0.3291, 0.8522], ["O", 0.0436, 0.5084, 0.4941], ["O", 0.3496, 0.836, 0.6598], ["O", 0.794, 0.471, 0.8382], ["O", 0.7421, 0.5301, 0.5512], ["O", 0.0657, 0.397, 0.7617], ["Hf", 0.8825, 0.9178, 0.9165], ["Hf", 0.6641, 0.0147, 0.6215], ["O", 0.1105, 0.7605, 0.6252], ["O", 0.0839, 0.7716, 0.7052], ["O", 0.2409, 0.2523, 0.5068], ["O", 0.1203, 0.3077, 0.692], ["O", 0.1802, 0.5616, 0.6641], ["Hf", 0.9073, 0.4699, 0.53], ["O", 0.224, 0.1989, 0.5857], ["Hf", 0.3998, 0.4907, 0.6895], ["O", 0.4114, 0.0539, 0.7937], ["O", 0.5665, 0.1484, 0.6337], ["O", 0.5882, 0.8988, 0.6645], ["O", 0.0324, 0.9493, 0.8857], ["O", 0.0501, 0.8955, 0.5544], ["O", 0.7428, 0.2255, 0.5046], ["Hf", 0.9853, 0.1315, 0.8508], ["O", 0.7798, 0.7734, 0.5254], ["O", 0.5162, 0.5312, 0.7363], ["Hf", 0.3436, 0.499, 0.5912], ["O", 0.3709, 0.8872, 0.4804], ["O", 0.101, 0.4306, 0.8486], ["O", 0.1095, 0.087, 0.4764], ["Si", 0.2969, 0.6506, 0.7752], ["O", 0.4041, 0.6201, 0.6427], ["O", 0.9128, 0.9219, 0.4805], ["O", 0.9371, 0.8293, 0.7851], ["O", 0.5586, 0.501, 0.8126], ["O", 0.1682, 0.4763, 0.9449], ["O", 0.9518, 0.6013, 0.5669], ["Hf", 0.4598, 0.8985, 0.8074], ["O", 0.6279, 0.64, 0.4796], ["O", 0.323, 0.3931, 0.6407], ["O", 0.1199, 0.1168, 0.9807], ["Hf", 0.0719, 0.5724, 0.6152], ["Hf", 0.1514, 0.3199, 0.6297], ["O", 0.2161, 0.1335, 0.7505], ["Hf", 0.8117, 0.2002, 0.5603], ["O", 0.7764, 0.4407, 0.6837], ["O", 0.9908, 0.984, 0.7057], ["O", 0.9095, 0.6563, 0.6424], ["O", 0.2409, 0.9309, 0.9463], ["Hf", 0.2085, 0.3014, 0.745], ["O", 0.5333, 0.8836, 0.8608], ["Hf", 0.8256, 0.6358, 0.8579], ["O", 0.775, 0.0152, 0.7445], ["O", 0.0323, 0.9793, 0.63], ["Hf", 0.4282, 0.9576, 0.5463], ["O", 0.9347, 0.2896, 0.8458], ["O", 0.409, 0.1286, 0.5451], ["Hf", 0.9511, 0.9848, 0.7649], ["O", 0.3746, 0.3573, 0.5577], ["Hf", 0.0107, 0.6946, 0.7587], ["O", 0.8457, 0.7862, 0.7059], ["Hf", 0.9472, 0.4226, 0.8077], ["O", 0.9112, 0.2122, 0.7101], ["O", 0.9527, 0.5973, 0.8993], ["Hf", 0.6495, 0.2889, 0.6443], ["O", 0.8003, 0.9753, 0.661], ["O", 0.5895, 0.8576, 0.7674], ["O", 0.5519, 0.4078, 0.6744], ["O", 0.2525, 0.9678, 0.5675], ["O", 0.9525, 0.6031, 0.8122], ["Hf", 0.2003, 0.7952, 0.5644], ["O", 0.6264, 0.5744, 0.9855], ["Hf", 0.6936, 0.8821, 0.7128], ["Hf", 0.5948, 0.6619, 0.7704], ["O", 0.0003, 0.4272, 0.6441], ["O", 0.3829, 0.7937, 0.5733], ["O", 0.038, 0.187, 0.6235], ["Hf", 0.6557, 0.3756, 0.8372], ["O", 0.558, 0.9776, 0.5037], ["O", 0.2617, 0.283, 0.809], ["Hf", 0.8007, 0.6791, 0.5877], ["O", 0.7934, 0.1853, 0.6266], ["O", 0.6848, 0.6668, 0.6325], ["Si", 0.6175, 0.4551, 0.5551], ["O", 0.3487, 0.3689, 0.7274], ["Hf", 0.4788, 0.7812, 0.6278], ["O", 0.3138, 0.6345, 0.7248], ["Hf", 0.7806, 0.6225, 0.6881], ["O", 0.1533, 0.1987, 0.8653], ["Hf", 0.2506, 0.0971, 0.8081], ["O", 0.676, 0.243, 0.7065], ["O", 0.1185, 0.6631, 0.9849], ["O", 0.7897, 0.7985, 0.8897], ["O", 0.8433, 0.36, 0.7607], ["Si", 0.3191, 0.234, 0.5488], ["O", 0.878, 0.1145, 0.8009], ["O", 0.2265, 0.6287, 0.5807], ["Hf", 0.9651, 0.8349, 0.6578], ["O", 0.782, 0.0144, 0.9571], ["Hf", 0.9592, 0.3951, 0.705], ["O", 0.5468, 0.9194, 0.5895], ["O", 0.2816, 0.938, 0.8438], ["O", 0.9416, 0.251, 0.9563], ["O", 0.9515, 0.0952, 0.5493], ["Hf", 0.8825, 0.9247, 0.5425], ["O", 0.9221, 0.331, 0.5599], ["O", 0.4578, 0.6399, 0.8834], ["O", 0.3077, 0.5358, 0.803], ["O", 0.6633, 0.3404, 0.5816], ["O", 0.507, 0.3608, 0.9667], ["O", 0.8639, 0.3998, 0.4689], ["O", 0.6761, 0.697, 0.8276], ["Hf", 0.1893, 0.8783, 0.89], ["O", 0.5169, 0.5272, 0.5774], ["O", 0.6534, 0.1641, 0.9842], ["O", 0.1698, 0.7043, 0.7819], ["O", 0.1548, 0.4376, 0.5862], ["Hf", 0.7912, 0.2011, 0.9366], ["O", 0.7294, 0.561, 0.7518], ["O", 0.4083, 0.7315, 0.7904], ["O", 0.7113, 0.3062, 0.8978], ["O", 0.1927, 0.7539, 0.5048], ["Hf", 0.1018, 0.0588, 0.5802], ["Hf", 0.6496, 0.4144, 0.7314], ["O", 0.2939, 0.404, 0.8783], ["O", 0.1839, 0.7096, 0.8874], ["Hf", 0.5965, 0.7423, 0.8864], ["Hf", 0.1122, 0.5574, 0.8943], ["O", 0.749, 0.0296, 0.5659], ["Hf", 0.4161, 0.5068, 0.8504], ["O", 0.9442, 0.5672, 0.7214], ["O", 0.0799, 0.0379, 0.8068], ["Hf", 0.9291, 0.1026, 0.6619], ["O", 0.5268, 0.3946, 0.8801], ["O", 0.9593, 0.8403, 0.9633], ["O", 0.7537, 0.3893, 0.9698], ["Hf", 0.7776, 0.1914, 0.7534], ["Hf", 0.2292, 0.7202, 0.6755], ["O", 0.6391, 0.7149, 0.7115], ["O", 0.8585, 0.0917, 0.8931], ["O", 0.8612, 0.8366, 0.5988]]}, "structure_after_r2scan": {"lattice_angstrom": [[11.592, 0.0, 0.0], [0.0, 11.592, 0.0], [0.0, 0.0, 32.122]], "sites_fractional": [["Ge", 0.0106, 0.003, 0.4461], ["Ge", 0.2069, 0.2039, 0.4533], ["Ge", 0.9969, 0.4725, 0.4413], ["Ge", 0.2595, 0.7879, 0.4556], ["Ge", 0.4951, 0.963, 0.4512], ["Ge", 0.7645, 0.2832, 0.4517], ["Ge", 0.5472, 0.5153, 0.4594], ["Ge", 0.7373, 0.7425, 0.4668], ["Ge", 0.1247, 0.3486, 0.4031], ["Sn", 0.3844, 0.125, 0.4116], ["Ge", 0.1331, 0.88, 0.4034], ["Sn", 0.3711, 0.6159, 0.4189], ["Ge", 0.6306, 0.3875, 0.4057], ["Sn", 0.8688, 0.1291, 0.4061], ["Ge", 0.6326, 0.8575, 0.409], ["Sn", 0.8791, 0.6397, 0.4109], ["Ge", 0.9967, 0.2473, 0.3568], ["Ge", 0.2546, 0.004, 0.3601], ["Ge", 0.0075, 0.7586, 0.3603], ["Ge", 0.2471, 0.4925, 0.3639], ["Ge", 0.5057, 0.2593, 0.3622], ["Ge", 0.7409, 0.9921, 0.3617], ["Ge", 0.4988, 0.7414, 0.364], ["Ge", 0.7539, 0.5058, 0.3608], ["Ge", 0.125, 0.125, 0.3173], ["Ge", 0.375, 0.375, 0.3173], ["Ge", 0.125, 0.625, 0.3173], ["Ge", 0.375, 0.875, 0.3173], ["Ge", 0.625, 0.125, 0.3173], ["Ge", 0.875, 0.375, 0.3173], ["Ge", 0.625, 0.625, 0.3173], ["Ge", 0.875, 0.875, 0.3173], ["Ge", 0.0041, 0.9959, 0.2736], ["Ge", 0.2459, 0.2541, 0.2736], ["Ge", 0.0041, 0.4959, 0.2736], ["Ge", 0.2459, 0.7541, 0.2736], ["Ge", 0.5041, 0.9959, 0.2736], ["Ge", 0.7459, 0.2541, 0.2736], ["Ge", 0.5041, 0.4959, 0.2736], ["Ge", 0.7459, 0.7541, 0.2736], ["Ge", 0.125, 0.375, 0.227], ["Sn", 0.375, 0.125, 0.227], ["Ge", 0.125, 0.875, 0.227], ["Sn", 0.375, 0.625, 0.227], ["Ge", 0.625, 0.375, 0.227], ["Sn", 0.875, 0.125, 0.227], ["Ge", 0.625, 0.875, 0.227], ["Sn", 0.875, 0.625, 0.227], ["Ge", 0.0041, 0.2541, 0.1804], ["Ge", 0.2459, 0.9959, 0.1804], ["Ge", 0.0041, 0.7541, 0.1804], ["Ge", 0.2459, 0.4959, 0.1804], ["Ge", 0.5041, 0.2541, 0.1804], ["Ge", 0.7459, 0.9959, 0.1804], ["Ge", 0.5041, 0.7541, 0.1804], ["Ge", 0.7459, 0.4959, 0.1804], ["Ge", 0.125, 0.125, 0.1368], ["Ge", 0.375, 0.375, 0.1368], ["Ge", 0.125, 0.625, 0.1368], ["Ge", 0.375, 0.875, 0.1368], ["Ge", 0.625, 0.125, 0.1368], ["Ge", 0.875, 0.375, 0.1368], ["Ge", 0.625, 0.625, 0.1368], ["Ge", 0.875, 0.875, 0.1368], ["Ge", 0.0058, 0.994, 0.0952], ["Ge", 0.2497, 0.2532, 0.0889], ["Ge", 0.0013, 0.4953, 0.0925], ["Ge", 0.2528, 0.7517, 0.0899], ["Ge", 0.4977, 0.9959, 0.0901], ["Ge", 0.7506, 0.2512, 0.0976], ["Ge", 0.4922, 0.5042, 0.0931], ["Ge", 0.7478, 0.7555, 0.0926], ["Ge", 0.1188, 0.3763, 0.0438], ["Sn", 0.3741, 0.1213, 0.0363], ["Ge", 0.1285, 0.8823, 0.0483], ["Sn", 0.3713, 0.6213, 0.0348], ["Ge", 0.6215, 0.3711, 0.0591], ["Sn", 0.8788, 0.1257, 0.0505], ["Ge", 0.6203, 0.8677, 0.0449], ["Sn", 0.8766, 0.6278, 0.0443], ["Ge", 0.0217, 0.2248, 0.9993], ["Ge", 0.2153, 0.0061, 0.9919], ["Ge", 0.0146, 0.7613, 0.0026], ["Ge", 0.189, 0.5299, 0.9941], ["Ge", 0.5333, 0.2584, 0.0042], ["Ge", 0.7196, 0.0285, 0.0062], ["Ge", 0.549, 0.7156, 0.9931], ["Ge", 0.7306, 0.4854, 0.0112], ["Hf", 0.6207, 0.4452, 0.9286], ["O", 0.6873, 0.5843, 0.8983], ["O", 0.6435, 0.2906, 0.7835], ["O", 0.566, 0.7822, 0.9456], ["O", 0.5782, 0.4274, 0.5031], ["Si", 0.1959, 0.3366, 0.8491], ["O", 0.0444, 0.5078, 0.4911], ["O", 0.3336, 0.8527, 0.6547], ["O", 0.7881, 0.474, 0.8352], ["O", 0.7383, 0.537, 0.5457], ["O", 0.06, 0.4, 0.7588], ["Hf", 0.8812, 0.9207, 0.9145], ["Hf", 0.6544, 0.0249, 0.6186], ["O", 0.1052, 0.7676, 0.6217], ["O", 0.0767, 0.776, 0.7019], ["O", 0.2358, 0.2798, 0.4985], ["O", 0.1168, 0.3119, 0.689], ["O", 0.1791, 0.5699, 0.6603], ["Hf", 0.9052, 0.4751, 0.5264], ["O", 0.2113, 0.2114, 0.5775], ["Hf", 0.3956, 0.5011, 0.6862], ["O", 0.4093, 0.0622, 0.7938], ["O", 0.5628, 0.1616, 0.6311], ["O", 0.5816, 0.9022, 0.6601], ["O", 0.0288, 0.9492, 0.8822], ["O", 0.0416, 0.9021, 0.5506], ["O", 0.7379, 0.229, 0.501], ["Hf", 0.9791, 0.1357, 0.8478], ["O", 0.776, 0.7774, 0.5197], ["O", 0.5102, 0.5397, 0.7341], ["Hf", 0.3382, 0.5079, 0.5874], ["O", 0.3638, 0.8942, 0.4743], ["O", 0.0942, 0.4367, 0.8449], ["O", 0.1127, 0.0941, 0.4733], ["Si", 0.2929, 0.6587, 0.7725], ["O", 0.3982, 0.6343, 0.6394], ["O", 0.9103, 0.9292, 0.4773], ["O", 0.9318, 0.836, 0.78], ["O", 0.5541, 0.5037, 0.81], ["O", 0.1636, 0.4754, 0.9445], ["O", 0.9496, 0.6055, 0.5632], ["Hf", 0.4566, 0.9057, 0.8058], ["O", 0.614, 0.6498, 0.4714], ["O", 0.3204, 0.4026, 0.6367], ["O", 0.1164, 0.1183, 0.9789], ["Hf", 0.0675, 0.5793, 0.6125], ["Hf", 0.1474, 0.3269, 0.6264], ["O", 0.2179, 0.1393, 0.7481], ["Hf", 0.8043, 0.2072, 0.5576], ["O", 0.7725, 0.4424, 0.6807], ["O", 0.9852, 0.9885, 0.7016], ["O", 0.9079, 0.6609, 0.639], ["O", 0.2362, 0.9355, 0.944], ["Hf", 0.2047, 0.307, 0.7419], ["O", 0.5342, 0.8895, 0.8584], ["Hf", 0.8218, 0.6374, 0.8563], ["O", 0.7714, 0.0213, 0.7404], ["O", 0.0168, 0.9842, 0.6249], ["Hf", 0.416, 0.9698, 0.5416], ["O", 0.9297, 0.2932, 0.842], ["O", 0.3913, 0.1395, 0.5342], ["Hf", 0.9465, 0.9918, 0.7612], ["O", 0.3673, 0.368, 0.5528], ["Hf", 0.0054, 0.6987, 0.7559], ["O", 0.8382, 0.7922, 0.7008], ["Hf", 0.9415, 0.4279, 0.8047], ["O", 0.906, 0.2165, 0.7077], ["O", 0.9517, 0.5951, 0.8959], ["Hf", 0.6487, 0.3008, 0.6425], ["O", 0.7906, 0.9837, 0.6577], ["O", 0.5846, 0.8649, 0.7645], ["O", 0.5477, 0.4174, 0.672], ["O", 0.2428, 0.9765, 0.5638], ["O", 0.9437, 0.6087, 0.8085], ["Hf", 0.1915, 0.8028, 0.5609], ["O", 0.6223, 0.5745, 0.9834], ["Hf", 0.688, 0.8881, 0.709], ["Hf", 0.5908, 0.6695, 0.7676], ["O", 0.998, 0.4326, 0.6412], ["O", 0.3742, 0.804, 0.5678], ["O", 0.0361, 0.1913, 0.6212], ["Hf", 0.6503, 0.3791, 0.8359], ["O", 0.5518, 0.9789, 0.5006], ["O", 0.2584, 0.2918, 0.8063], ["Hf", 0.7986, 0.6803, 0.5851], ["O", 0.7898, 0.1948, 0.6235], ["O", 0.6869, 0.659, 0.6299], ["Si", 0.614, 0.4627, 0.5513], ["O", 0.3407, 0.38, 0.7231], ["Hf", 0.4625, 0.7981, 0.6239], ["O", 0.3089, 0.6452, 0.7218], ["Hf", 0.7765, 0.626, 0.6852], ["O", 0.148, 0.2062, 0.8621], ["Hf", 0.2468, 0.1043, 0.806], ["O", 0.6699, 0.2499, 0.7043], ["O", 0.1206, 0.6659, 0.9825], ["O", 0.788, 0.801, 0.8879], ["O", 0.8373, 0.366, 0.7576], ["Si", 0.3069, 0.2486, 0.5415], ["O", 0.8702, 0.1171, 0.7987], ["O", 0.2202, 0.6365, 0.5762], ["Hf", 0.9596, 0.8402, 0.6546], ["O", 0.7819, 0.0166, 0.9558], ["Hf", 0.955, 0.3987, 0.7024], ["O", 0.5281, 0.9413, 0.5871], ["O", 0.2753, 0.9408, 0.8412], ["O", 0.9407, 0.2538, 0.9541], ["O", 0.9433, 0.1017, 0.5453], ["Hf", 0.8743, 0.9304, 0.5395], ["O", 0.9162, 0.3361, 0.5558], ["O", 0.4537, 0.6499, 0.8788], ["O", 0.3053, 0.5432, 0.7997], ["O", 0.6591, 0.3495, 0.5785], ["O", 0.5053, 0.3563, 0.9646], ["O", 0.8604, 0.405, 0.4649], ["O", 0.6729, 0.7007, 0.8253], ["Hf", 0.1855, 0.88, 0.8878], ["O", 0.5121, 0.5362, 0.5722], ["O", 0.6517, 0.1638, 0.9831], ["O", 0.1645, 0.7101, 0.7787], ["O", 0.1504, 0.4451, 0.5831], ["Hf", 0.7885, 0.2049, 0.9355], ["O", 0.7239, 0.5663, 0.7487], ["O", 0.403, 0.7406, 0.7873], ["O", 0.7058, 0.3077, 0.896], ["O", 0.1841, 0.7631, 0.5008], ["Hf", 0.0927, 0.0668, 0.5766], ["Hf", 0.643, 0.4202, 0.7299], ["O", 0.2844, 0.4159, 0.8756], ["O", 0.1792, 0.7112, 0.8852], ["Hf", 0.5947, 0.7475, 0.884], ["Hf", 0.1122, 0.5572, 0.893], ["O", 0.7408, 0.0372, 0.5633], ["Hf", 0.4127, 0.5143, 0.8475], ["O", 0.9401, 0.5721, 0.7179], ["O", 0.0751, 0.0461, 0.8031], ["Hf", 0.9222, 0.1082, 0.6589], ["O", 0.52, 0.4016, 0.8787], ["O", 0.9606, 0.8403, 0.9602], ["O", 0.7519, 0.3907, 0.9677], ["Hf", 0.7719, 0.1971, 0.7511], ["Hf", 0.2229, 0.7291, 0.6728], ["O", 0.6352, 0.7213, 0.7087], ["O", 0.8566, 0.096, 0.8917], ["O", 0.8495, 0.8404, 0.5948]]}, "definitions": "The barrier for holes is the channel's valence edge less the insulator's, and that for electrons is the insulator's conduction edge less the channel's. By our own rule, the glass's valence edge passes over one filled level for every 20 anions, which in oxides usually puts it 0.2 to 0.7 eV under the highest, and with nitrogen can put it further. Its conduction edge passes over up to as many empty levels that are spread over fewer than ten atoms.", "notes_on_the_results": {"caveats": ["The channel has next to no gap in this calculation, and any that the real one has would lower the barrier for electrons."]}, "run_times": ["r²SCAN and HSE06 on the channel's crystal in our DFT code (8 atoms): 55 s on 16 vCPUs (Intel Xeon).", "melt, quench and vibrations of the glass with PET-MAD, 6 runs (99 atoms): 1,576 to 2,757 s each on 4 vCPUs (AMD EPYC).", "r²SCAN relaxation of the glass in our DFT code, 6 runs (99 atoms): 158 to 299 s each on 16 vCPUs (AMD EPYC, Intel Xeon).", "levels of the glass in our DFT code, once with HSE06 and twice with dielectric-dependent PBE0, 6 runs (99 atoms): 419 to 753 s each on 16 vCPUs (AMD EPYC, Intel Xeon).", "melt and quench of the insulator on the channel with PET-MAD, 10 runs (233 atoms): 817 to 1,363 s each on 16 vCPUs (AMD EPYC, Intel Xeon).", "r²SCAN relaxation of the stack in our DFT code, 10 runs (233 atoms): 381 to 1,244 s each on 16 vCPUs (AMD EPYC, Intel Xeon)."]}